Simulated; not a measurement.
{"formula": "C13H9BrF3N", "space_group": "P2_1/m", "property": "electric field gradients and quadrupole couplings", "method": {"name": "r²SCAN+rVV10", "program": "dft", "known_error": "In our tests on 74 crystals, 83 quadrupole couplings of various elements lay typically 10% from the measured ones, and within 25% four times in five, though small ones can be far off."}, "notes": ["The gradients are for atoms at rest. Vzz is the tensor's principal value of largest size. A coupling is the size of eQVzz/h, for the isotope's tabulated quadrupole moment Q (Stone, IAEA, INDC(NDS)-0833, 2021). A site's number counts its element's sites in the structure's order.", "Our tests had no ²H, and no ¹⁴N in a molecule. Where water or a CH₃, NH₃ or NH₄ group turns, a measured coupling is an average, and can be far smaller.", "The remaining notes are on the crystal's structure and ground state.", "In a crystal of molecules, the gap in r²SCAN+rVV10 was typically 35 to 45% narrower than by G₀W₀ in our tests."], "structure": {"cell": {"a": 7.651, "b": 6.857, "c": 10.684, "beta": 104.66}, "sites": [["C", "2e", 0.018, 0.25, 0.305], ["C", "2e", 0.0709, 0.25, 0.1873], ["C", "2e", 0.0962, 0.25, 0.5256], ["C", "2e", 0.0975, 0.25, 0.7522], ["C", "2e", 0.2219, 0.25, 0.6584], ["C", "2e", 0.6243, 0.25, 0.9386], ["C", "2e", 0.7025, 0.25, 0.179], ["C", "2e", 0.7593, 0.25, 0.067], ["C", "2e", 0.7808, 0.25, 0.4199], ["C", "2e", 0.8294, 0.25, 0.3001], ["C", "2e", 0.8992, 0.25, 0.6692], ["C", "2e", 0.9136, 0.25, 0.5327], ["C", "2e", 0.9448, 0.25, 0.0704], ["H", "2e", 0.2141, 0.25, 0.1928], ["H", "2e", 0.56, 0.25, 0.1753], ["H", "2e", 0.9868, 0.25, -0.0192], ["H", "4f", 0.1238, 0.1223, 0.8149], ["H", "4f", 0.1769, 0.6227, 0.3125], ["H", "4f", 0.3111, 0.123, 0.6706], ["N", "2e", 0.1492, 0.25, 0.418], ["Br", "2e", 0.5353, 0.25, 0.4242], ["F", "2e", 0.4529, 0.25, 0.9488], ["F", "4f", 0.357, 0.5922, 0.1332]], "relaxed_in": "r²SCAN+rVV10", "starting_structure": "a measured one from the Crystallography Open Database"}, "values": {"sites": {"C1": {"Vzz_1e21_V_per_m2": 2.43, "asymmetry": 0.75}, "C2": {"Vzz_1e21_V_per_m2": 2.95, "asymmetry": 0.22}, "C3": {"Vzz_1e21_V_per_m2": 3.42, "asymmetry": 0.23}, "C4": {"Vzz_1e21_V_per_m2": 1.07, "asymmetry": 0.78}, "C5": {"Vzz_1e21_V_per_m2": 0.78, "asymmetry": 0.69}, "C6": {"Vzz_1e21_V_per_m2": -4.16, "asymmetry": 0.03}, "C7": {"Vzz_1e21_V_per_m2": 3.02, "asymmetry": 0.18}, "C8": {"Vzz_1e21_V_per_m2": -1.84, "asymmetry": 0.72}, "C9": {"Vzz_1e21_V_per_m2": -3.2, "asymmetry": 0.15}, "C10": {"Vzz_1e21_V_per_m2": 2.15, "asymmetry": 0.24}, "C11": {"Vzz_1e21_V_per_m2": 1.0, "asymmetry": 0.59}, "C12": {"Vzz_1e21_V_per_m2": 2.73, "asymmetry": 0.07}, "C13": {"Vzz_1e21_V_per_m2": 2.88, "asymmetry": 0.28}, "H1": {"Vzz_1e21_V_per_m2": 2.88, "asymmetry": 0.05, "isotope": "2H", "quadrupole_coupling_size_MHz": 0.199, "highest_NQR_line_MHz": 0.152}, "H2": {"Vzz_1e21_V_per_m2": 2.86, "asymmetry": 0.07, "isotope": "2H", "quadrupole_coupling_size_MHz": 0.198, "highest_NQR_line_MHz": 0.152}, "H3": {"Vzz_1e21_V_per_m2": 2.86, "asymmetry": 0.07, "isotope": "2H", "quadrupole_coupling_size_MHz": 0.198, "highest_NQR_line_MHz": 0.152}, "H4": {"Vzz_1e21_V_per_m2": 2.79, "asymmetry": 0.02, "isotope": "2H", "quadrupole_coupling_size_MHz": 0.193, "highest_NQR_line_MHz": 0.146}, "H5": {"Vzz_1e21_V_per_m2": 2.73, "asymmetry": 0.03, "isotope": "2H", "quadrupole_coupling_size_MHz": 0.188, "highest_NQR_line_MHz": 0.143}, "H6": {"Vzz_1e21_V_per_m2": 2.75, "asymmetry": 0.02, "isotope": "2H", "quadrupole_coupling_size_MHz": 0.19, "highest_NQR_line_MHz": 0.144}, "N": {"Vzz_1e21_V_per_m2": -8.69, "asymmetry": 0.1, "isotope": "14N", "quadrupole_coupling_size_MHz": 4.3, "highest_NQR_line_MHz": 3.33}, "Br": {"Vzz_1e21_V_per_m2": 76.0, "asymmetry": 0.15, "Vzz_axis": "along a (towards a neighbouring C)", "isotope": "79Br", "quadrupole_coupling_size_MHz": 567, "highest_NQR_line_MHz": 285}, "F1": {"Vzz_1e21_V_per_m2": 27.2, "asymmetry": 0.05}, "F2": {"Vzz_1e21_V_per_m2": 27.2, "asymmetry": 0.05}}}, "ground_state": {"method": "r²SCAN+rVV10", "program": "dft", "energy_above_hull_meV_per_atom": 244, "magnetic_order": "none"}, "notes_on_the_results": {"notes": ["By Löwdin's projections, Br's p orbital along the axis of Vzz holds 1.17 electrons, and the two across it 1.92 each on average. These counts move charge from anions to cations, so they compare only between sites with like neighbours, and to about 0.03 electron. In our tests such counts followed large changes of a gradient, but not always those of about 10%.", "The remaining notes are on the crystal's structure and ground state.", "Its volume ends 7% smaller than in the measured structure from which it began. The calculation leaves out thermal and zero-point expansion."]}, "run_times": {"this_property": ["r²SCAN+rVV10 single point with electric field gradients (54 atoms, 72 k-points): 20 s on 16 vCPUs (AMD EPYC).", "r²SCAN+rVV10 single point (54 atoms, 72 k-points): 27 s on 16 vCPUs (AMD EPYC).", "Together these used 13 vCPU-minutes."]}}